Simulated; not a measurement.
{"property": "binding of a point defect to a dislocation", "host": "Si", "host_structure": "diamond-cubic", "dislocation": "Lomer edge dislocation", "burgers_vector": "1/2⟨110⟩, 3.85 Å long", "line": "⟨110⟩", "glide_plane": "{001}", "form": "5/7 ring (rings as seen along the line)", "defect": "interstitial Na", "series": ["Interstitials at the Lomer edge dislocation in Si, by defect", "Interstitial Na at the dislocations of Si, by dislocation", "Interstitial Na at the Lomer edge dislocation in diamond-cubic elements, by host"], "definition": "The defect's energy in the perfect crystal less that at its best place found at the core, each over the same cell without it, so that a positive value means attraction. The defect is defined by the atoms added and removed, and may take any shape. The main value has the Fermi level at the middle of each method's own gap, and on each side the charge that HSE06 makes stable there, among those found. The cores' own bands keep their filling.", "cell": "A periodic cell of 560 atoms, 15.4 Å long along the line, has two straight dislocations of opposite sign. Each lies 19 Å from the nearest other, and the cell was strained to cancel its mean stress, except along the line. One dislocation takes the defect.", "method": "Plane-wave PAW DFT in our DFT code, at 0 K, with no vibrations or spin–orbit coupling. Every run has a cutoff of 330 eV (the middle of its fade, and below the program's default for many elements) and Gaussian smearing of 0.01 eV. r²SCAN relaxed the structures, at its own lattice. The values in HSE06 and a dielectric-dependent r²SCAN hybrid (8.5% exact exchange, which is 1/ε∞ in r²SCAN) are single points on those. Each supercell's energy follows our DFT code's search for lower electronic states, magnetic ones included. The reference is a perfect supercell of 576 atoms with the same length along the line. Forces are under 0.02 eV/Å, at the k-point (¼, ¼, ¼). Charged cells have Kumagai and Oba's correction, with r²SCAN's static permittivity (a mean of 11.7), and the two cells are aligned by the potential at the atoms farthest from the cores. A charge counts only where our own test finds its carriers bound to the defect, and not spread through the cell or along a core. A carrier that only a hybrid's own relaxation would trap is missed.", "search": "At the core the learned potential PET-MAD made 96 relaxations, from unlike hollows and other places and from random leaps. At each charge of the main search another learned potential relaxed 76 starts. In 48 more in all, the interstitial had changed places with a near atom. DFT relaxed 7 structures: the lowest of those, and at other charges its own lowest. The perfect crystal was searched likewise, with 2 in DFT.", "known_errors": "This kind of calculation missed its small check against measurements. In Si, r²SCAN binds neutral O 44% and neutral B 90% more strongly than measured, and neutral Au 53% more weakly, though measurements average over sites. A weaker check of sites, mostly against images of nitride alloys, passed with 9 of 10: in eight cases in GaN, AlN and diamond (four from one experiment) r²SCAN puts the solute on the observed side of the core, as its size alone would, and in GaN it picks the dislocation that gathers more Al, but not the one that gathers more Mg. Binding energies in other hosts, and the charge levels, are unchecked. In 15 repeats, a cell with 1.8 times the atoms changed r²SCAN's binding by 0.025 eV (3%) on average, and by up to 0.08 eV (20%) for a charged dopant in GaAs. In 5, a longer line changed it by 0.016 eV (1%) on average. In 29 random cases, two searches from different seeds, one twice as wide and neither with exchanges of atoms, gave main values within 0.05 eV in 25. For a vacancy and an interstitial in SiC they differed by 0.6 and 0.7 eV (19 and 66%). In 6 cases the energy at some charge differed by over 0.1 eV, so the other charges and the levels are less sure. On 67 bindings in 14 semiconductors, r²SCAN in VASP differed by 0.024 eV (2%) on average, and at most by 0.18 eV (43%), for Cu in InP. That leaves out five in which VASP ended in another spin state, and those in which it gave no value. In 58 tests of r²SCAN, PBEsol and RPBE on small cells, these settings gave forces within 0.5% of those at 600 eV with the default cores.", "doubts": ["Some of these results are doubtful; see the notes after them."], "charge": {"at_the_core": 1, "in_the_perfect_crystal": 1}, "binding_energy_eV": {"r²SCAN": 1.67, "HSE06": 1.63, "dielectric-dependent r²SCAN hybrid": 1.66}, "agreement": "All find attraction. They span 0.04 eV, or 2% of their mean size.", "by_charge": {"+3": {"r²SCAN at the core": "leaves holes in a band", "r²SCAN in the perfect crystal": "not calculated"}, "+1": {"r²SCAN at the core": "13 Si at 2.82–3.32 Å, 0.0 μB", "r²SCAN in the perfect crystal": "10 Si at 2.51–2.78 Å, 0.0 μB", "binding_eV": {"r²SCAN": 1.67, "HSE06": 1.63}}, "0": {"r²SCAN at the core": "leaves electrons in a band", "r²SCAN in the perfect crystal": "leaves electrons in a band"}, "−1": {"r²SCAN at the core": "leaves electrons in a band", "r²SCAN in the perfect crystal": "not calculated"}}, "charge_levels": {"about": "Transitions between the charges that count, in eV above the perfect crystal's valence edge, so with no shallow, hydrogen-like ones. HSE06 has only the charges that r²SCAN makes stable in or near its gap, at the core or in the crystal. The core's are given only within the window in which the clean core stays neutral, as judged by the clean array's bands and by opening a bond to trap two carriers.", "r²SCAN": {"crystal's_gap": 0.77, "in_the_perfect_crystal": "none found", "window": [0.21, 0.54], "at_the_core": "none found", "binding_eV_with_the_Fermi_level_at_the_window's_ends": [1.67, 1.67]}, "HSE06": {"crystal's_gap": 1.15, "in_the_perfect_crystal": "none found", "window": [0.23, 0.93], "at_the_core": "none found", "binding_eV_with_the_Fermi_level_at_the_window's_ends": [1.63, 1.63]}}, "by_place": {"about": "r²SCAN's binding at each unlike place that it relaxed, with the charge +1 there and in the perfect crystal. ", "columns": ["x from the core's middle (Å)", "y", "the clean site's volume (% over the crystal's)", "nearest atoms", "binding (eV)"], "rows": [[0.0, -0.3, 8.1, "13 Si at 2.82–3.32 Å", 1.67], [0.0, -1.2, 9.2, "11 Si at 2.77–3.35 Å", 1.58], [-2.0, -4.5, 10.6, "10 Si at 2.58–2.98 Å", 0.52]]}, "structures_in_r²SCAN": {"about": "Of the main states. Atoms are given in Å from the guest, with z along the line, and at the core y normal to {001}. The crystal's nearest neighbours are 2.36 Å apart. An interstitial's clean site is the six nearest atoms of the clean cell. A Löwdin charge depends on its basis, and suits only a comparison of the two places.", "clean_core": {"period_ang": 3.85, "in_7.70_ang_of_line": {"rings_of_3_4_5_or_7_atoms": {"5": 4, "7": 4}, "atoms_without_their_four_usual_neighbours": {}}, "shortest_and_longest_bonds_ang": {"Si–Si": [2.27, 2.56]}, "least_and_greatest_bond_angle_deg": [96, 129]}, "at_the_core": {"ang_from_the_core's_middle": 0.3, "side": "level with its middle", "clean_site's_Voronoi_volume_percent_over_the_crystal's": 8.1, "electron's_potential_energy_at_the_clean_site_over_the_far_atoms'_eV": -0.17, "nearest_atoms": "13 Si at 2.82–3.32 Å", "host_atoms_that_moved_over_0.3_bonds": 0, "Lowdin_charge_e": 0.76, "moment_added_to_the_cell_muB": 0.0, "charge_correction_eV": 0.07, "atoms": ["Na 0.00 0.00 0.00", "Si -2.33 -1.59 0.00", "Si 2.33 -1.59 0.00", "Si 1.22 1.65 -1.97", "Si -1.22 1.65 -1.97", "Si -1.22 1.65 1.97", "Si 1.22 1.65 1.97", "Si 0.00 -2.88 0.00", "Si -2.65 -0.19 -1.93", "Si 2.66 -0.19 -1.93", "Si -2.65 -0.19 1.93", "Si 2.66 -0.19 1.93", "Si -1.69 2.85 0.00", "Si 1.69 2.85 0.00"]}, "in_the_perfect_crystal": {"nearest_atoms": "10 Si at 2.51–2.78 Å", "host_atoms_that_moved_over_0.3_bonds": 0, "Lowdin_charge_e": 0.76, "moment_added_to_the_cell_muB": 0.0, "charge_correction_eV": 0.07, "atoms": ["Na 0.00 0.00 0.00", "Si 1.18 -0.84 -2.04", "Si 1.18 -0.84 2.04", "Si 0.00 2.51 0.00", "Si -2.36 -0.84 0.00", "Si -2.27 1.60 0.00", "Si 1.14 1.60 -1.96", "Si -1.13 -1.61 -1.96", "Si 1.14 1.60 1.96", "Si -1.13 -1.61 1.96", "Si 2.27 -1.61 0.00"]}}, "notes_on_the_results": {"doubts": ["So whatever happens over about 5 Å from a core may owe more to the cell than to a lone dislocation."]}, "run_times": ["r²SCAN relaxation of the host alone in the dipole's cell, with a search for lower electronic states, in our DFT code (560 atoms): 302 s on 32 vCPUs (AMD EPYC).", "a search of a defect's sites and shapes, with the learned potential PET-MAD, 2 runs (560 to 576 atoms): 281 to 329 s each on 16 vCPUs (AMD EPYC).", "r²SCAN relaxation of the defect in the dipole's cell, with a search for lower electronic states, in our DFT code, 7 runs (561 atoms): 25 to 53 s each on one H100.", "relaxations with a learned potential, and not DFT, 10 runs (561 to 577 atoms): 3 to 18 s each on one shared H100.", "HSE06 single point of the defect in the dipole's cell, with a search for lower electronic states, in our DFT code (561 atoms): 48 s on one H100.", "HSE06 single point of the host alone in the dipole's cell, with a search for lower electronic states, in our DFT code (560 atoms): 49 s on one H100.", "r²SCAN relaxation of carriers that the clean core traps, in the dipole's cell, with a search for lower electronic states, in our DFT code, 2 runs (560 atoms): 529 to 591 s each on 32 vCPUs (AMD EPYC).", "dielectric-dependent r²SCAN hybrid single point of the defect in the dipole's cell, with a search for lower electronic states, in our DFT code (561 atoms): 57 s on one H100.", "dielectric-dependent r²SCAN hybrid single point of the host alone in the dipole's cell, with a search for lower electronic states, in our DFT code (560 atoms): 56 s on one H200.", "r²SCAN relaxation of the host alone in the perfect supercell, with a search for lower electronic states, in our DFT code (576 atoms): 321 s on 32 vCPUs (AMD EPYC).", "r²SCAN relaxation of the defect in the perfect supercell, with a search for lower electronic states, in our DFT code, 2 runs (577 atoms): 25 to 33 s each on one H100.", "HSE06 single point of the defect in the perfect supercell, with a search for lower electronic states, in our DFT code (577 atoms): 47 s on one H100.", "HSE06 single point of the host alone in the perfect supercell, with a search for lower electronic states, in our DFT code (576 atoms): 47 s on one H100.", "dielectric-dependent r²SCAN hybrid single point of the defect in the perfect supercell, with a search for lower electronic states, in our DFT code (577 atoms): 60 s on one H100.", "dielectric-dependent r²SCAN hybrid single point of the host alone in the perfect supercell, with a search for lower electronic states, in our DFT code (576 atoms): 56 s on one H200."]}